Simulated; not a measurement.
{"property": "core-level binding energies and their shifts (XPS)", "surface": "bare amorphous InGaZnO₄", "species": "pyridine (pyridine), adsorbed whole. Its N is bonded to 1 Zn of the surface.", "structure_from": "r²SCAN+rVV10 in our DFT code relaxed it, after a search with a learned potential. It's the lowest structure found in which the adsorbate stays whole, and its reactions, which may lead lower, weren't searched for. In that functional it lies at -1.91 eV from the clean slab and the free adsorbate.", "slab": "The slab was cut from a glass that the learned potential PET-MAD-S 1.6 quenched from the melt, and that r²SCAN+rVV10 relaxed to zero stress. Its lower part is held, and carries three split water molecules. That potential placed the water, and annealed the slab, and r²SCAN+rVV10 then chose among several forms. Here its cell has 51 O, 12 Zn, 12 In, 12 Ga, 11 H, 5 C and N in all, on 1.16 nm², which makes 0.86 of the added species per nm². This is one patch of 1.2 nm² of one glass, whose sites differ from each other and from other patches'.", "definition": "A binding energy is the energy that takes one electron out of that atom's core shell, with the other electrons relaxed and the nuclei held, as in the main line of an X-ray photoelectron spectrum (XPS). It counts from the clean face's vacuum level, with the substrate's own lines held where they are on the clean face, as spectra are aligned in practice. A measured spectrum counts from the sample's Fermi level, and so lies several eV lower, so it's the distances between the lines here, the substrate's included, that compare with one. A shift is this line less the other, so that a positive one is a higher binding energy. Its initial-state part is the change in the depth of the shell's Kohn–Sham level without a hole, and its final-state part is the rest, which is negative where the hole is better screened. Satellites, multiplets and vibrations are left out.", "method": "Plane-wave PAW DFT in VASP 6.6.1, in r²SCAN, HSE06 and PBEsol, all on that one structure, with a cutoff of 450 eV, real-space projectors, Gaussian smearing of 0.05 eV, the Γ point, and the Coulomb kernel cut off across the vacuum. The PAW files are O, Zn, In_d, Ga_d, H, C and N_GW. Each energy is the difference of two self-consistent total energies, with and without the hole (ΔSCF). The hole is spherical and has no spin, and the rest of the core is frozen. The runs have no spin. The electron leaves the slab. Our own classical correction turns the thin slab, with a hole in every cell, into a thick solid with one hole. It treats the hole as a charge in a layered dielectric (after Komsa and Pasquarello, Phys. Rev. Lett. 110, 095505, 2013), whose permittivity is the slab's own answer to a field in r²SCAN. With a hole the bands' fillings are held, with few or no empty bands, so VASP's warnings of too few bands and of their order are expected. The energy is minimised until a step gains under 3 meV, or for at most 16 steps (twice, if those still gain over 30), in PBEsol from the ground state's orbitals, and then in each other functional from the last one's. That aims at the state which grows out of the ground state, though where the hole pulls an empty level down, electrons can drift into it. Charges are Bader's, from critic2, and count the hole's own. They're only a rough guide to a shift, since a hole makes its atom's basin swell, and the border between two atoms of one element moves easily. So a species' gain of Bader electrons overstates what the hole draws from the slab, most of all where its atom is bonded to the surface. A bond here is a distance within about 0.4 Å of the sum of two covalent radii.", "scale": "The calculation gives only differences, so each functional is made to match one measured line of each element, which no shift depends on: N 1s at 405.52 eV in NH3 gas (as given by Jana and Herbert, 2023); C 1s at 290.84 eV in CH4 gas (as given by Wang and Chong, 2025); Zn 2p3/2 at 1021.8 eV from the Fermi level in zinc (as given by the X-Ray Data Booklet), with HSE06 made to match r²SCAN on ZnMe2 gas instead; Ga 2p3/2 at 1116.4 eV from the Fermi level in gallium (as given by the X-Ray Data Booklet), with HSE06 made to match r²SCAN on GaMe3 gas instead; In 3d5/2 at 443.9 eV from the Fermi level in indium (as given by the X-Ray Data Booklet), with HSE06 made to match r²SCAN on InMe3 gas instead; O 1s at 539.9 eV in H2O gas (as given by Ozaki et al., 2016). ", "known_errors": "Our lab check was on OH, water and small molecules on oxides, half of them on TiO₂. r²SCAN missed 14 measured shifts between two lines of one element in one sample by 0.30 eV on average, or 11% of their mean size (HSE06 by 0.31 eV and PBEsol by 0.29 eV), and by 1.1 at most, and had the right sign in 14 of the 14 of 0.2 eV or more. It missed 4 distances between lines of unlike elements by 0.34 eV on average, or 0.16% (HSE06 by 0.26 eV and PBEsol by 0.53 eV), and by 0.5 at most. That met our own marks. It had no case like this one, with such a species on this sort of substrate, so these values' errors may be larger. The scale of Zn, Ga and In is set in a metallic crystal, and carries over to other materials less well. On such scales r²SCAN's binding energies of gases were off from measurements by -0.1 to +0.1 eV for Sn, -1.2 to -0.3 eV for Ti, -1.1 to -0.3 eV for Cr, +0.3 to +0.4 eV for Fe and +0.2 to +0.9 eV for Co (at most 0.3%), and no other element was tested. A distance between such a line and another element's has that error too, and shifts between like compounds should be surer. On the molecules by which we chose the PAW files, r²SCAN's shifts differed on average from those of all-electron PySCF, whose whole core relaxes, by 0.04 eV for N (1%; 8 molecules; 0.02 eV in the final-state part alone), 0.05 eV for C (1%; 10 molecules; 0.03 eV in the final-state part alone), 0.14 eV for Zn (6%; 3 molecules; 0.29 eV in the final-state part alone), 0.04 eV for Ga (2%; 4 molecules; 0.29 eV in the final-state part alone), 0.04 eV for In (2%; 3 molecules; 0.08 eV in the final-state part alone) and 0.03 eV for O (2%; 8 molecules; 0.05 eV in the final-state part alone). In tests on a few insulators and semiconductors, a line moved by 0.03 eV on average and 0.16 at most with the holes twice as far apart, at the same coverage (21 holes, in PBEsol); by 0.03 eV on average and 0.10 at most with a thicker slab (9 holes, in PBEsol); by 0.01 eV on average and 0.08 at most with a finer k-mesh (15 holes, in PBEsol); by 0.03 eV on average and 0.13 at most with a cutoff of 600 eV and exact projectors (9 holes, in r²SCAN). Between our thin slabs of one compound, the distance of the substrate's own lines from each other varies by up to about 0.4 eV (0.7 in SrTiO₃). No shift of a surface species from a free molecule was checked against measurements, and such a one also has the error of the face's vacuum level. The lines are for this coverage, and include the field of the species in the other cells. In three PBEsol tests outside metals, a quarter of the coverage moved a line by 0.14 to 0.37 eV, or 14 to 27% of the species' change to the vacuum level. A line also depends on its structure: bonds 0.02 Å shorter moved one molecule's Hf 4f by 0.22 eV.", "substrate": {"about": "Its own lines are of a hole on one atom near the clean slab's middle, which is only 5 Å under its outermost atoms, moved by their initial-state shifts to the mean of that element's atoms there.", "binding_energy_eV": {"In 3d5/2": {"r²SCAN": 450.38, "HSE06": 450.5, "PBEsol": 450.19}, "Ga 2p3/2": {"r²SCAN": 1123.01, "HSE06": 1123.15, "PBEsol": 1122.76}, "Zn 2p3/2": {"r²SCAN": 1027.16, "HSE06": 1027.3, "PBEsol": 1027.0}, "O 1s": {"r²SCAN": 536.04, "HSE06": 536.05, "PBEsol": 536.09}}, "standard_deviation_of_those_atoms'_levels_in_r²SCAN_eV": {"In": 0.25, "Ga": 0.2, "Zn": 0.23, "O": 0.27}, "electronic_permittivity_in_the_slab's_middle_in_r²SCAN": 4.2, "change_of_the_vacuum_level_from_the_clean_face's_in_r²SCAN_eV": -1.38}, "lines": [{"line": "N 1s", "atom": "N1", "which_is": "N in pyridine, bonded to 2 C, and to Zn of the surface", "atoms_like_it_with_itself": 1, "bond_lengths_ang": {"C": [1.34, 1.35], "surface Zn": [2.02]}, "height_over_the_clean_face's_outermost_heavy_atom_ang": 0.4, "binding_energy_eV": {"r²SCAN": 406.03, "HSE06": 406.13, "PBEsol": 406.04}, "shifts": [{"from": "free pyridine's N bonded to 2 C", "eV": {"r²SCAN": 1.45, "HSE06": 1.52, "PBEsol": 1.36}, "initial-state_part_in_r²SCAN_eV": 2.88, "final-state_part_in_r²SCAN_eV": -1.43}], "in_r²SCAN": {"bader_charge_without_and_with_the_hole_e": [-1.35, -1.22], "species'_gain_of_bader_electrons_with_the_hole": 0.19, "correction_for_the_hole's_images_already_included_eV": 3.06}}, {"line": "C 1s", "atom": "C2", "which_is": "C in pyridine, bonded to H, N and C", "atoms_like_it_with_itself": 2, "bond_lengths_ang": {"H": [1.09], "N": [1.35], "C": [1.38]}, "height_over_the_clean_face's_outermost_heavy_atom_ang": 0.8, "binding_energy_eV": {"r²SCAN": 291.88, "HSE06": 292.02, "PBEsol": 291.82}, "shifts": [{"from": "free pyridine's C bonded to H, N and C", "eV": {"r²SCAN": 0.54, "HSE06": 0.62, "PBEsol": 0.43}, "initial-state_part_in_r²SCAN_eV": 1.77, "final-state_part_in_r²SCAN_eV": -1.23}], "in_r²SCAN": {"bader_charge_without_and_with_the_hole_e": [0.42, -0.73], "species'_gain_of_bader_electrons_with_the_hole": 0.15, "range_of_the_like_atoms'_initial-state_shifts_from_this_one_eV": [0.0, 0.13], "correction_for_the_hole's_images_already_included_eV": 3.09}}, {"line": "C 1s", "atom": "C3", "which_is": "C in pyridine, bonded to H and 2 C", "atoms_like_it_with_itself": 3, "bond_lengths_ang": {"H": [1.08], "C": [1.38, 1.39]}, "height_over_the_clean_face's_outermost_heavy_atom_ang": 2.4, "binding_energy_eV": {"r²SCAN": 291.45, "HSE06": 291.56, "PBEsol": 291.45}, "shifts": [{"from": "free pyridine's C bonded to H and 2 C (the one at 290.70 eV in r²SCAN, 1.39 and 1.39 Å from its heavy neighbours)", "eV": {"r²SCAN": 0.75, "HSE06": 0.82, "PBEsol": 0.64}, "initial-state_part_in_r²SCAN_eV": 1.78, "final-state_part_in_r²SCAN_eV": -1.03}], "in_r²SCAN": {"bader_charge_without_and_with_the_hole_e": [-0.09, -1.24], "species'_gain_of_bader_electrons_with_the_hole": 0.13, "range_of_the_like_atoms'_initial-state_shifts_from_this_one_eV": [-0.08, 0.31], "correction_for_the_hole's_images_already_included_eV": 3.19}}, {"line": "Zn 2p3/2", "atom": "Zn4", "which_is": "surface Zn bonded to 3 O, and to N of the species", "atoms_like_it_with_itself": 1, "bond_lengths_ang": {"O": [1.92, 1.95, 2.06], "species N": [2.02]}, "height_over_the_clean_face's_outermost_heavy_atom_ang": -1.6, "binding_energy_eV": {"r²SCAN": 1027.33, "HSE06": 1027.47, "PBEsol": 1027.22}, "shifts": [{"from": "the substrate's own line", "eV": {"r²SCAN": 0.17, "HSE06": 0.18, "PBEsol": 0.22}, "initial-state_part_in_r²SCAN_eV": 0.17, "final-state_part_in_r²SCAN_eV": 0.0}], "in_r²SCAN": {"bader_charge_without_and_with_the_hole_e": [1.29, 1.88], "correction_for_the_hole's_images_already_included_eV": 2.71}}], "agreement_of_the_functionals": {"shifts_whose_sign_they_agree_on": 4, "shifts_whose_sign_they_disagree_on": 0, "their_mean_span": "0.14 eV, or 20% of the shifts' mean size"}, "clean_face's_top_atoms'_binding_energies_in_r²SCAN_eV": ["Zn bonded to 3 O, 3.0 Å deep: 1027.48", "Zn bonded to 3 O, 1.9 Å deep: 1028.13"], "structure": {"about": "In Å, with z along the outward normal. The atoms with lines are numbered, and the rest of the species and the slab's nearest atoms follow.", "cell_ang": [[10.829, 0.0, 0.0], [0.318, 10.751, 0.0], [0.0, 0.0, 26.0]], "atoms": ["N1 0.00 0.00 0.00", "C2 0.71 1.05 0.46", "C3 0.36 -1.14 2.06", "Zn4 -0.56 0.16 -1.93", "C 1.11 -0.07 2.53", "C 1.27 1.04 1.73", "C -0.19 -1.07 0.79", "H 1.55 -0.11 3.52", "H 1.83 1.91 2.05", "H 0.80 1.91 -0.19", "H -0.81 -1.86 0.39", "H 0.19 -2.03 2.66", "O -0.23 2.00 -2.37", "O -2.40 -0.07 -2.51", "O 0.76 -1.11 -2.87", "O -2.45 -2.82 -0.73", "O 1.43 -6.86 -0.38", "O 0.53 -3.85 -1.22", "Ga -1.32 -3.91 -1.65", "In 2.90 -7.60 -1.56", "Ga -2.85 -1.81 -2.21", "O 2.26 -9.20 -2.68", "Ga 0.28 -1.43 -4.64", "In 1.04 2.06 -4.10", "O 0.38 0.34 -5.21", "O -1.56 -2.90 -3.18", "Ga -1.31 3.44 -2.72", "Zn 2.45 -11.05 -2.73", "Ga 0.84 -5.66 -1.55", "In -3.18 1.22 -4.04", "Zn 1.71 -2.63 -1.94"]}, "run_times": ["the ground state of a slab in VASP, in PBEsol and then r²SCAN and then HSE06, with its answer to a field (104 atoms): 1,722 s on 16 vCPUs (Intel Xeon).", "a core hole of a slab in VASP, in PBEsol and then r²SCAN and then HSE06, 4 runs (104 atoms): 744 to 1,191 s each on 16 vCPUs (AMD EPYC, Intel Xeon)."]}